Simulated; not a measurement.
{"formula": "Ag3Au12Al", "space_group": "P4/mmm", "property": "optical response and colour of a metal", "method": {"name": "r²SCAN", "program": "dft", "known_error": "In our tests on 21 metals, its reflectance near 633 nm missed the measured one by 4 percentage points in the median, but by 19 to 28 in copper, TiN and AuAl₂, and in an earlier test by 38 in VN."}, "notes": ["The spectrum is that of independent particles, without local fields or spin–orbit coupling. The free electrons' damping isn't calculated, but taken as 0.1 eV. The transitions between bands are smeared by 0.1 eV, and their lifetimes, which would smooth peaks and dips, are left out.", "A reflectance is a flat surface's at normal incidence, and the colour is that of its mirror reflection in daylight. They and ε are means over polarisations. The film is free-standing and has that mean ε, and the sunlight is AM1.5G. The sphere is far smaller than the wavelength, and a value for a range is a mean over photon energy.", "r²SCAN puts the filled d bands of Au too high, so any transitions from them begin too low, in a true metal by some tenths of an eV.", "The lowest plasmon is taken as the first energy at which ε₁ rises through zero with an ε₂ under 2, or under 5 if that zero is sharp."], "values": {"unscreened_plasma_energy_of_free_electrons_eV": 7.26, "least_unscreened_plasma_energy_over_polarisations_eV": 6.9, "polarisation_of_plasmon_and_onset": "none, as they are those of the mean ε", "lowest_plasmon_eV": null, "interband_onset_eV": null, "reflectance_percent": {"450 nm": 46, "550 nm": 72, "633 nm": 89, "650 nm": 89}, "permittivity_at_633_nm": {"ε1": -14, "ε2": 3.7}, "interband_ε2": {"0.5 eV": 96, "0.75 eV": 32, "1 eV": 18, "1.25 eV": 10, "1.5 eV": 6.1, "2 eV": 2.8, "3 eV": 7.9, "5 eV": 4.4}, "plasmonic_quality_−ε1/ε2_at_633_nm": 3.9, "colour_CIELAB": {"L*": 88, "a*": 9, "b*": 24, "C*": 26}, "sunlight_absorbed_by_an_opaque_piece_percent": 20, "daylight_through_a_10_nm_film_percent": 56, "width_of_hyperbolic_range_eV": 0.0, "absorption_of_a_small_sphere_in_water_um2_per_um3": {"400 to 700 nm": 30, "700 to 1350 nm": 1.2}, "mean_interband_ε2_from_800_to_2500_nm": 26}, "structure": {"cell": {"a": 4.113, "c": 16.315}, "sites": [["Ag", "1a", 0, 0, 0], ["Ag", "2g", 0, 0, 0.2515], ["Au", "1c", 0.5, 0.5, 0], ["Au", "1d", 0.5, 0.5, 0.5], ["Au", "2h", 0.5, 0.5, 0.2522], ["Au", "4i", 0, 0.5, 0.1259], ["Au", "4i", 0, 0.5, 0.38], ["Al", "1b", 0, 0, 0.5]], "relaxed_in": "r²SCAN", "starting_structure": "a calculated one from the Alexandria database"}, "ground_state": {"method": "r²SCAN", "program": "dft", "energy_above_hull_meV_per_atom": 19, "magnetic_order": "none"}, "notes_on_the_results": {"notes": ["The free electrons' plasma energy is 7.26 eV (7.4 across c and 6.9 along c). The mean ε₁ first rises through zero at 5.40 eV, but with an ε₂ of 4.2 that is too damped to count as a plasmon. With such a loss a zero counts only if its width is under a fifth of its energy, and this one's width is more than that energy. The mean ε has no plasmon up to 23 eV.", "Up to 8 eV, the mean ε₂ of the transitions between bands has a local peak of 8.1 at 3.1 eV. It is already over 1 at 0.3 eV, the lowest energy that is looked at, so no onset is given.", "Between 0.5 and 5 eV, a small sphere of it in water absorbs with its most prominent peak at 2.33 eV, where its cross-section for each volume is 52 μm² per μm³ and ε is −4.6 + 4.3i for the polarisation that absorbs most. By 5 eV that cross-section has risen further, to 82. The sphere's plasmon needs ε₁ near −3.5 and a small ε₂.", "From 5.34 eV to 5.55 eV, ε₁ is negative for one polarisation and positive for another. But to count as hyperbolic it has to be larger in size than ε₂ in both, and no such range is 0.05 eV wide. Within that stretch it comes nearest at 5.43 eV, where ε is 0.08 + 4.3i across c and −0.08 + 4.1i along c."]}, "run_times": {"this_property": ["r²SCAN single point with independent-particle optics (16 atoms, 256 k-points, 128-point k-mesh for the optics, 233 bands, k·p interpolation between the k-points): 4.7 min on 4 vCPUs (Intel Xeon)."]}}